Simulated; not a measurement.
{"formula": "Y3Co4Al4", "space_group": "I-43m", "property": "magnetic ordering temperature, exchange couplings and magnons", "method": {"name": "r²SCAN linear response, with a classical Monte Carlo", "program": "The DFT code and UppASD 6.0.2"}, "notes": ["The spins are turned slightly, with all the electrons free to relax, and the energy is mapped on E = −Σ J e·e over pairs of unit vectors, so a positive J favours parallel spins.", "The response is on a k-mesh of 256 points, with 232 empty bands and a smearing of 0.1 eV.", "The model leaves out anisotropy, which can hold a collinear order against a small gain.", "The Curie–Weiss temperature is much rougher than an ordering temperature, and can have the wrong sign where couplings compete.", "A coupling's neighbours are the number of such pairs that an atom of its first site has, on average.", "The remaining notes are on the crystal's structure and ground state.", "r²SCAN puts the magnetic metals Cr, Fe and Co too low in energy beside many of their compounds, so one that has been made can seem unstable, most of all where that element is among its competing phases."], "caution": "Some of these results are doubtful; see the notes after them.", "structure": {"cell": {"a": 7.281}, "sites": [["Y", "6b", 0, 0.5, 0.5], ["Co", "8c", 0.1203, 0.1203, 0.1203], ["Al", "8c", 0.3028, 0.3028, 0.3028]], "relaxed_in": "r²SCAN", "starting_structure": "a calculated one from the Alexandria database"}, "values": {"neel_temperature_K": null, "mean_field_temperature_K": null, "curie_weiss_temperature_K": -174, "model_keeps_the_order": false, "magnon_bandwidth_meV": null, "mean_spins_with_what_they_induce_μB": {"Co": 0.56}, "chief_couplings": [{"pair": "Co–Co", "distance_Å": 2.48, "neighbours": 2, "spins": "opposed", "J_meV": -13.1}, {"pair": "Co–Co", "distance_Å": 2.48, "neighbours": 0.5, "spins": "parallel", "J_meV": -3.0}, {"pair": "Co–Co", "distance_Å": 2.48, "neighbours": 0.5, "spins": "parallel", "J_meV": 0.3}, {"pair": "Co–Co", "distance_Å": 4.51, "neighbours": 3, "spins": "opposed", "J_meV": -4.1}, {"pair": "Co–Co", "distance_Å": 4.51, "neighbours": 3, "spins": "parallel", "J_meV": -2.4}, {"pair": "Co–Co", "distance_Å": 5.8, "neighbours": 1, "spins": "opposed", "J_meV": -1.3}, {"pair": "Co–Co", "distance_Å": 5.8, "neighbours": 5, "spins": "60% opposed", "J_meV": -0.9}, {"pair": "Co–Co", "distance_Å": 6.31, "neighbours": 1, "spins": "opposed", "J_meV": -11.4}, {"pair": "Co–Co", "distance_Å": 6.31, "neighbours": 1, "spins": "parallel", "J_meV": -4.7}, {"pair": "Co–Co", "distance_Å": 6.31, "neighbours": 6, "spins": "half opposed", "J_meV": 1.5}, {"pair": "Co–Co", "distance_Å": 6.77, "neighbours": 12, "spins": "half opposed", "J_meV": {"from": -0.07, "to": 0.31}}, {"pair": "Co–Co", "distance_Å": 7.82, "neighbours": 2.5, "spins": "parallel", "J_meV": 0.7}, {"pair": "Co–Co", "distance_Å": 7.82, "neighbours": 0.5, "spins": "parallel", "J_meV": 0.3}, {"pair": "Co–Co", "distance_Å": 8.45, "neighbours": 5, "spins": "60% opposed", "J_meV": 1.0}, {"pair": "Co–Co", "distance_Å": 8.45, "neighbours": 1, "spins": "parallel", "J_meV": 0.4}]}, "ground_state": {"method": "r²SCAN", "program": "dft", "energy_above_hull_meV_per_atom": 67, "magnetic_order": "antiferromagnetic"}, "notes_on_the_results": {"notes": ["With all its spins parallel, the crystal lies 9.0 meV per spin above this order in r²SCAN, which is far less than in the model. So its spins don't follow the model, and none of these values can be relied on.", "In this calculation it is a metal.", "All of one atom's couplings add up to: Co +45.0 meV. In such a sum each counts as positive where it favours this order. The model fades them out between 7 and 14 Å, and each sum is of the faded ones, though the chief couplings are given whole. Pairs that the crystal's symmetry relates have different couplings in this order, which no Heisenberg model on a rigid lattice would give. One cause may be that the order strains the cell, so that the pairs' lengths differ from those listed by up to 0.07 Å. The couplings are therefore averaged, and then add up to: Co +14.0 meV. In the model, parallel spins lie 30 meV per spin above this order, with the structure held.", "Cooled in UppASD, the model ends in a spiral or canted state, 6.1 meV per spin below this order. That gain is 46.5% of the cooled state's energy. In that state the Co–Co pairs at 2.48 Å that are opposed in this order have a mean cosine of −0.18, and the Co–Co pairs at 6.31 Å that are opposed in this order have a mean cosine of +0.30. That is for the averaged couplings. With those that were calculated, a small turn lowers this order's energy.", "In a classical Monte Carlo (UppASD) the cooled state orders at 37 K, against 104 K in mean field. Since that state isn't the collinear order that was calculated, neither of its temperatures is given as a value. Couplings from small turns may not hold so far from the calculated order, so they suggest only that turning some spins would lower it. Moments this small change their size as they turn, which the model leaves out, so the temperatures may be wrong by a factor of two or more.", "The remaining notes are on the crystal's structure and ground state.", "DFT often gives a metal weak moments that the real one lacks, so this one's may not be real.", "In its magnetic order, a distortion strains the crystal by up to 0.7% and shifts atoms by up to 0.03 Å, which is averaged out in the structure that is given."]}, "run_times": {"this_property": ["r²SCAN single point (22 atoms, 48 k-points, spin-polarised, light settings): 94 s on 4 vCPUs (Intel Xeon).", "r²SCAN single point with exchange couplings (22 atoms, 256 k-points, spin-polarised): 51 min on 16 vCPUs (AMD EPYC).", "UppASD, classical Heisenberg Monte Carlo temperature scan with the model's ground state (8 spins and 936 couplings per cell, supercells of some thousands of spins): 3.4 min on 16 vCPUs (AMD EPYC).", "Together these used 15 vCPU-hours."]}}